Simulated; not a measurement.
{"formula": "BaMgO2", "space_group": "Cmcm", "property": "point defect", "of": {"defect": "Al on Mg's site"}, "method": {"name": "HSE06 supercell at one k-point, with the atoms held where r²SCAN left them after a search in PBEsol, and corrected for its size", "program": "VASP 6.6.1, with our DFT code for the band gap and the permittivities, and pydefect 0.10.1 for the correction"}, "notes": ["Charges from +1 to −1 were calculated, in a supercell of 48 atoms whose images lie 10.0 Å apart. There, at one mean-value k-point, away from Γ, VASP relaxed ten defect structures with PBEsol, and then, with r²SCAN, the best at each charge that the defect held. A relaxation stops, often at its first step in the second functional, once it is predicted to gain under 4 meV more in the first or 8 meV in the second, and that gain is counted. One that runs out of steps may have up to 50 meV left. The size correction (after Kumagai and Oba) uses a static permittivity of 13 to 21 by axis.", "Only the nearest neighbours are listed, so longer bonds may be left out.", "The remaining notes are on the crystal's structure and ground state.", "The gap in r²SCAN is typically 20 to 30% too narrow, by our tests."], "caution": "Some of these results are doubtful; see the notes after them.", "structure": {"cell": {"a": 3.484, "b": 12.075, "c": 5.985}, "sites": [["Ba", "4c", 0, 0.3717, 0.25], ["Mg", "4c", 0, 0.1039, 0.25], ["O", "4a", 0, 0, 0], ["O", "4c", 0, 0.6887, 0.25]], "relaxed_in": "r²SCAN", "starting_structure": "a calculated one from the Open Quantum Materials Database"}, "values": {"host_band_gap_eV": 4.68, "stable_charges": [1, 0], "transition_levels": [{"charges": "+1/0", "above_valence_band_eV": 4.65, "below_conduction_band_eV": 0.03, "kind": "shallow donor"}]}, "ground_state": {"method": "r²SCAN", "program": "our DFT code", "energy_above_hull_meV_per_atom": 72, "magnetic_order": "none"}, "notes_on_the_results": {"notes": ["VASP then ran HSE06 on two of the defect's structures and on the perfect cell, with the atoms held. Those are the states that were stable in r²SCAN or might become so, and the hybrid hasn't tested any other charge. The valence-band top is the perfect cell's highest level, moved by r²SCAN's step from its k-point to the true top, and the gap of 4.7 eV is HSE06's by our DFT code.", "As the Fermi level rises through the gap, the defect's charge goes from +1 to 0. (+1/0) is shallow: no deeper state of its electron was found, and a hydrogen-like model with a calculated band mass of 0.53 free-electron masses binds it by roughly 0.03 eV. No negative state was found to be stable in the gap.", "Counting from the valence-band top, the study from r²SCAN's energies, in the same gap, has (+1/0) shallow, about 0.03 eV from the conduction-band bottom by a hydrogen-like model.", "At a charge of +1, it has 4 O at 1.80 Å, where Mg had 4 O at 1.95 to 2.02 Å.", "In HSE06 some of the charge is in a band at a charge of 0, so that state is left out.", "At a charge of −1 the extra electrons spread widely from each of the search's usual starting structures that settled in PBEsol, whose conduction band lies too low. So four distorted starting structures were relaxed again at a k-point where that band lies 0.92 eV higher. None gave a settled structure with those electrons localised in the gap. A DX centre isn't ruled out.", "These further numbers aren't settled. A state at a charge of 0 isn't counted, since some of the charge is in a band. If it is counted, then by HSE06's own states, at +1 and 0, (+1/0) lies 0.25 eV below the conduction-band bottom. The energy of so spread an electron depends on the cell. At its one k-point, the perfect crystal's lowest empty level lies 0.14 eV above the conduction-band bottom, and the electron gains up to 0.17 eV by exchange with itself.", "A shallow level's depth isn't the hybrid's own, since the model takes its mass and permittivity from the study in r²SCAN. HSE06 often makes so wide a gap too narrow, by a few tenths of an eV or, in the widest, by over 2 eV, so levels may lie further from one edge or both than is given, and one just inside the true gap may be missed.", "The remaining notes are on the crystal's structure and ground state.", "The crystal's relaxation began in space group Pnma with 16 atoms in the primitive cell, and ended within 0.03 Å of the higher symmetry of space group Cmcm.", "Another structure of this formula, one from the Materials Project in space group P3_121, lies 17 meV per atom below the crystal."], "on_the_method": {"known_error": "Twenty donors' levels were 0.13 eV from measured ones on average, but the eight deeper than 0.1 eV were 0.3 off and the worst 1.2."}}, "run_times": {"this_property": ["Our DFT code, r²SCAN single point (8 atoms, 80 k-points): 7 s on 4 vCPUs (Intel Xeon).", "Our DFT code, HSE06 single point with band energies (8 atoms, 48 k-points, bands at 1 k-point): 15 s on 16 vCPUs (Intel Xeon).", "Our DFT code, r²SCAN single point with band energies (8 atoms, 162 k-points, bands at 4 k-points): 9 s on 4 vCPUs (Intel Xeon).", "Our DFT code, r²SCAN DFPT Γ-point phonons, permittivity and Born charges with their ground state (8 atoms, 80 k-points, further k-points of its own for the field's response): 12 s on 16 vCPUs (AMD EPYC).", "pydefect, finite-size charge corrections, 10 runs: 1 to 3 s each on 4 vCPUs (AMD EPYC), summing to 13 s.", "Its runs, timed or not, include those on the perfect crystal, and the semilocal search for the defect's structures."]}}